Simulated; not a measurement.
{"formula": "ZnMn2Te4", "space_group": "Fd-3m", "property": "plasma frequency and Fermi velocity", "method": {"name": "r²SCAN+rVV10", "program": "The DFT code and BoltzTraP2 26.3.1", "known_error": "In our tests on 28 metals, its plasma frequencies missed the measured ones by 13% in the median and were mostly too high, most of all in the magnets Fe and FeSn, at 1.7 and 2.6 times the measured."}, "notes": ["BoltzTraP2 interpolated the bands from 145 irreducible k-points. The sums over the Fermi surface are at 300 K, without spin–orbit coupling. The plasma frequency is Drude's, unscreened. All electrons are taken to have one mean free path λ, which isn't calculated. Correlations that make electrons heavier are left out.", "These are the figures of the magnetic order that is given, and can change much with that order.", "The remaining notes are on the crystal's structure and ground state.", "r²SCAN+rVV10 can give a metal moments that are too large, or that the real one lacks, and can choose the wrong order."], "caution": "The crystal's structure or ground state is in some doubt; see the notes after the results.", "values": {"plasma_frequency_eV": 2.38, "rms_fermi_velocity_1e5_m_per_s": 3.95, "resistivity_times_mean_free_path_1e-16_ohm_m2": 36.0, "spin_polarisation_of_current_percent": 100}, "structure": {"origin_choice": 2, "cell": {"a": 11.463}, "sites": [["Zn", "8a", 0.125, 0.125, 0.125], ["Mn", "16d", 0.5, 0.5, 0.5], ["Te", "32e", 0.2571, 0.2571, 0.2571]], "relaxed_in": "r²SCAN+rVV10", "starting_structure": "a calculated one from the Materials Project"}, "ground_state": {"method": "r²SCAN+rVV10", "program": "dft", "energy_above_hull_meV_per_atom": 38, "magnetic_order": "ferromagnetic"}, "notes_on_the_results": {"notes": ["The mean plasma frequency is 2.38 eV for the majority spin and 0.06 eV for the minority spin, which add in squares. In these sums the two spins have 0.37 and 0.00 states per eV and atom. With one relaxation time, the current's spin polarisation is 100%, in favour of the majority spin.", "The remaining notes are on the crystal's structure and ground state.", "The Mn ions lie on a symmetry axis and, by a rough count from the net moment, may have their d level partly filled, and no run started from a Jahn–Teller distortion that alternates from ion to ion. So r²SCAN+rVV10 could have missed a gap that needs such a distortion, or an order of the orbitals or charges."]}, "run_times": {"this_property": ["r²SCAN+rVV10 single point with band energies, 7 runs (14 atoms, 6×6×6 k-mesh, spin-polarised): from 14 s (bands at 16 k-points) to 55 s (bands at 320 k-points) on 16 vCPUs (AMD EPYC), summing to 4.2 min.", "BoltzTraP2, band interpolation and Boltzmann transport, 4 runs (14 atoms, 14 bands): from 4 s (29 irreducible k-points) to 6 s (72 irreducible k-points) on 4 vCPUs (Intel Xeon), summing to 20 s.", "Together these used 68 vCPU-minutes."]}}